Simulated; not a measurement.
{"formula": "MgH2", "space_group": "P4_2/mnm", "property": "an insulator's optical gap, which is its quasiparticle gap less the exciton's binding", "method": {"name": "G₀W₀ with the Bethe–Salpeter equation, starting from the crystal as relaxed in r²SCAN", "program": "dft", "as_run": ["Optical gap by G₀W₀ and the Bethe–Salpeter equation, in the DFT code, from r²SCAN's states on its structure from r²SCAN. Spin–orbit coupling, phonons and the ions' screening are left out."], "by_quantity": ["optical gap: G₀W₀ and the Bethe–Salpeter equation, for the lowest exciton, which may be dark or indirect; estimated for the indirect exciton, with the direct one at 6.58 eV"], "in_general": "The lowest singlet exciton's binding energy is taken off G₀W₀'s gap from r²SCAN, which copper can make 1 eV too low. Spin–orbit coupling, phonons and the ions' screening are left out. The result missed 45 measured optical gaps above 3 eV by 0.4 eV on average, against HSE06's 0.8. It was 0.3 eV too high in d⁰ and f⁰ oxides under 5 eV, probably partly because our basis is incomplete, and averaged 0.3 too low above 5 eV. The DFT code calculates the quasiparticle levels and solves the equation. Our own scripts extrapolate both in k-points and basis, subtract the binding from the gap, and use the Wannier–Mott formula for an exciton that is too wide.", "caveats": ["No parameter was fitted to measurement, but r²SCAN is G₀W₀'s usual start here because it came nearest to measured gaps in tests, which may have included this crystal."]}, "notes": ["Optical gap by G₀W₀ and the Bethe–Salpeter equation, in the DFT code, from r²SCAN's states on its structure from r²SCAN. Spin–orbit coupling, phonons and the ions' screening are left out."], "values": {"optical_gap_by_G₀W₀_and_the_Bethe–Salpeter_equation_in_eV": "5.68 (estimated for the indirect exciton, with the direct one at 6.58 eV)", "energy_of_the_lowest_direct_exciton_by_G₀W₀_and_the_Bethe–Salpeter_equation_in_eV": 6.58, "excess_of_the_least_direct_gap_over_the_band_gap_by_G₀W₀_before_the_exciton_in_eV": 0.9, "binding_energy_of_the_exciton_that_the_optical_gap_counts_in_eV": 0.68, "band_gap_by_G₀W₀_before_the_exciton_in_eV": 6.36, "is_found_to_have_a_dark_or_weak_lowest_exciton_with_no_bright_line_within_0.4_eV_(counted_as_no_if_its_brightness_isn't_calculated)": false}, "structure": {"cell": {"a": 4.484, "c": 2.997}, "sites": [["Mg", "2a", 0, 0, 0], ["H", "4f", 0.3047, 0.3047, 0]], "relaxed_in": "r²SCAN", "starting_structure": "a measured one from the Crystallography Open Database"}, "notes_on_the_results": {"notes": ["Band gap by G₀W₀: 6.36 eV, indirect, from a point near k = (0.14, 0.14, 0) to a point near k = (0.39, 0.39, 0.5). The least direct gap is 7.26 eV, at a point near k = (0.36, 0.36, 0.5). Here k is in the reciprocal axes of the conventional cell.", "On r²SCAN's bands, all moved by one shift, the equation binds the lowest singlet exciton by 0.62 eV below the least direct gap, with an electronic permittivity of 3.24 in the random-phase approximation, after numerical corrections to the 0.65 and 0.62 eV that meshes of 200 and 539 k-points give. On G₀W₀'s own levels, by a run on a coarse mesh, that becomes 0.68 eV.", "The lowest singlet is dark, with an oscillator strength under 0.0001 per nm³. It sets the optical gap all the same, since it can still absorb a little, by itself or with a phonon. The first bright line lies about 63 meV above it.", "Optical gap: 5.68 eV, with a numerical error of about 0.07 eV. That is an estimate of the indirect exciton's energy. Only the direct exciton is calculated, which lies at 6.58 eV, and the indirect one is taken to be bound as strongly. A compact exciton gains less from an indirect gap, so the real edge may lie somewhat higher. Light makes an indirect exciton only with a phonon, so absorption begins weakly."], "on_the_method": {"caveats": ["Optical gap: 5.68 eV, with a numerical error of about 0.07 eV. That is an estimate of the indirect exciton's energy."], "uncertainty_of_the_calculation": {"optical gap": "0.07 eV"}}}, "run_times": {"this_calculation": ["G₀W₀@r²SCAN quasiparticle energies with their ground state, 6 runs (6 atoms): from 9 s (8 k-points, 149 bands, 100 eV screening cutoff) to 5.9 min (8 k-points, 1,107 bands, 400 eV screening cutoff) on 4 vCPUs, summing to 9.3 min.", "r²SCAN single point with band energies, 4 runs (6 atoms): from 1 s (144 k-points, bands at 22 k-points) to 6 s (576 k-points, bands at 53 k-points) on 4 vCPUs, summing to 11 s.", "r²SCAN DFPT permittivity and Born charges with their ground state (6 atoms, 180 k-points, 360-point k-mesh for the field's response in a reduced basis, 1,400-point k-mesh for the sum of the electric susceptibility): 14 s on 4 vCPUs (AMD EPYC).", "BSE@r²SCAN singlet and triplet excitons with their ground state and RPA screening, 5 runs (6 atoms): from 3 s (108 k-points, 4 valence and 4 conduction bands, 48 empty bands in the screening, 50 eV screening cutoff) to 26 s (539 k-points, 4 valence and 4 conduction bands, 48 empty bands in the screening, 50 eV screening cutoff) on 16 vCPUs, summing to 48 s.", "BSE@G₀W₀@r²SCAN singlet exciton with its quasiparticle energies and ground state (6 atoms, 200 k-points, 4 valence and 4 conduction bands, 137 empty bands in the screening, 100 eV screening cutoff): 49 s on 16 vCPUs (Intel Xeon).", "Together these used 65 vCPU-minutes."]}}